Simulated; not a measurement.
{"formula": "Ga2PaBr6", "space_group": "R-3", "property": "band gap", "method": {"name": "HSE06, without phonons or spin–orbit coupling", "program": "dft", "known_error": "We have no test on such magnets, and in our tests on four magnetic dioxides of actinides HSE06 missed the measured gap by 0.3 eV on average."}, "notes": ["The least direct gap is taken within one spin.", "Spin–orbit coupling, which is left out, splits a partly filled f shell, and may change this gap markedly.", "Coordinates of k are in the reciprocal axes of the conventional cell.", "The remaining notes are on the crystal's structure and ground state.", "Few compounds of Pa have been made, so a missing competing phase is likelier than usual.", "A partly filled 5f shell has several states in r²SCAN, and a calculation can end in one that is up to 0.1 eV per atom above the lowest, with another gap and another ranking of the magnetic orders.", "r²SCAN puts the filled 5f levels of protactinium too high and the empty ones too low, so the real gap may be much wider than r²SCAN's, as it was by 1.5 to 2 eV in our tests of three dioxides.", "r²SCAN+rVV10 can choose the wrong magnetic order, or give one to a crystal that really has none."], "caution": "The crystal's structure or ground state is in some doubt; see the notes after the results.", "values": {"band_gap_eV": 3.1, "gap_type": "indirect", "valence_top_at": "Γ", "conduction_bottom_at": "zone-boundary point k = (0, 0, 1.5)", "least_direct_gap_eV": 3.14, "least_direct_gap_at": "zone-boundary point k = (0, 0, 1.5)", "band_gap_with_spin_orbit_eV": null}, "structure": {"cell": {"a": 7.489, "c": 19.039}, "sites": [["Ga", "6c", 0, 0, 0.2081], ["Pa", "3a", 0, 0, 0], ["Br", "18f", 0.0035, 0.4103, 0.7542]], "relaxed_in": "r²SCAN+rVV10", "starting_structure": "a calculated one from the Alexandria database"}, "ground_state": {"method": "r²SCAN+rVV10", "program": "dft", "energy_above_hull_meV_per_atom": 78, "band_gap_eV": 1.18, "band_gap_with_spin_orbit_eV": 0.98, "magnetic_order": "ferromagnetic", "kind_of_order_is_decided_in_this_method": false}, "notes_on_the_results": {"notes": ["Both edges belong to the majority spin.", "HSE06 with spin–orbit coupling isn't set up here for magnets. The change that the coupling makes in r²SCAN+rVV10 would leave a gap of 2.91 eV, but what it does to this partly filled shell there needn't hold in HSE06.", "The remaining notes are on the crystal's structure and ground state.", "The ground state's moments on protactinium are the spins alone, without the orbital moments that spin–orbit coupling brings. The real moments on protactinium, and their order, may be quite different, or they may vanish.", "The magnetic order is undecided, since the lowest states are too close to rank with confidence. The spins lie 7.5 Å or more apart and hardly couple, so they would be paramagnetic at all but the lowest temperatures.", "The gap depends on the order: in r²SCAN+rVV10 and on the same k-points, another state, with opposed spins and no net moment, has a gap that is 0.08 eV wider."]}, "run_times": {"this_property": ["HSE06 single point with band energies, 2 runs (9 atoms, 3×3×3 k-mesh, bands at 3 k-points, spin-polarised): 72 to 80 s each on 16 vCPUs.", "PBEsol+U single point, 2 runs (9 atoms, 2×2×2 k-mesh, spin-polarised): 7 to 11 s each on 4 vCPUs (Intel Xeon).", "PBEsol+U search for the lowest filling of the orbitals (9 atoms, 2×2×2 k-mesh, spin-polarised, light settings): 8 s on 4 vCPUs (Intel Xeon).", "Together these used 42 vCPU-minutes."]}}